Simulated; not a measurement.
{"formula": "FeCo2Ir", "space_group": "Fm-3m", "property": "optical response and colour of a metal", "method": {"name": "r²SCAN", "program": "dft", "known_error": "In our tests on 21 metals, its reflectance near 633 nm missed the measured one by 4 percentage points in the median, but by 19 to 28 in copper, TiN and AuAl₂, and in an earlier test by 38 in VN."}, "notes": ["The spectrum is that of independent particles, without local fields or spin–orbit coupling. The free electrons' damping isn't calculated, but taken as 0.1 eV. The transitions between bands are smeared by 0.1 eV, and their lifetimes, which would smooth peaks and dips, are left out.", "A reflectance is a flat surface's at normal incidence, and the colour is that of its mirror reflection in daylight. They and ε are means over polarisations. The film is free-standing and has that mean ε, and the sunlight is AM1.5G. The sphere is far smaller than the wavelength, and a value for a range is a mean over photon energy. The dip is the lowest clear local minimum from 390 to 750 nm, and its place is only rough.", "These are the figures of the magnetic order that is given, and can change much with that order. The plasma energy and colour can be far off if the moments are false.", "The lowest plasmon is taken as the first energy at which ε₁ rises through zero with an ε₂ under 2, or under 5 if that zero is sharp. The strongest peak of energy loss can lie far higher. Over 8 eV ε₁ often grazes zero, so the plasmon can be many eV wide, and another zero could have counted. Its energy hasn't been tested against measurement.", "The remaining notes are on the crystal's structure and ground state.", "r²SCAN puts the magnetic metals Cr, Fe and Co too low in energy beside many of their compounds, so one that has been made can seem unstable, most of all where that element is among its competing phases.", "The magnetic orders were compared without spin–orbit coupling, which is strong on Ir, and can change which is lowest.", "r²SCAN can give a metal moments that are too large, or that the real one lacks, and can choose the wrong order."], "values": {"unscreened_plasma_energy_of_free_electrons_eV": 6.77, "lowest_plasmon_eV": 15.73, "interband_onset_eV": null, "reflectance_percent": {"450 nm": 56, "550 nm": 57, "633 nm": 58, "650 nm": 58}, "permittivity_at_633_nm": {"ε1": -2.0, "ε2": 24}, "dip_in_reflectance": {"wavelength_nm": 440, "reflectance_percent": 54}, "interband_ε2": {"0.5 eV": 39, "0.75 eV": 29, "1 eV": 22, "1.25 eV": 19, "1.5 eV": 22, "2 eV": 24, "3 eV": 20, "5 eV": 6.6}, "plasmonic_quality_−ε1/ε2_at_633_nm": 0.08, "colour_CIELAB": {"L*": 81, "a*": 0, "b*": 1, "C*": 1}, "sunlight_absorbed_by_an_opaque_piece_percent": 35, "daylight_through_a_10_nm_film_percent": 19, "absorption_of_a_small_sphere_in_water_um2_per_um3": {"400 to 700 nm": 12, "700 to 1350 nm": 5.2}, "mean_interband_ε2_from_800_to_2500_nm": 24}, "structure": {"cell": {"a": 5.829}, "sites": [["Fe", "4a", 0, 0, 0], ["Co", "8c", 0.25, 0.25, 0.25], ["Ir", "4b", 0.5, 0.5, 0.5]], "relaxed_in": "r²SCAN", "starting_structure": "a calculated one from the Alexandria database"}, "ground_state": {"method": "r²SCAN", "program": "dft", "energy_above_hull_meV_per_atom": 54, "magnetic_order": "ferromagnetic"}, "notes_on_the_results": {"notes": ["The mean ε₁ first rises through zero at 7.25 eV, but with an ε₂ of 3.2 that is too damped to count as a plasmon. With such a loss a zero counts only if its width is under a fifth of its energy, and this one's width is 2.69 eV. The lowest zero that is sharp, or has little loss, is the plasmon at 15.73 eV.", "Up to 8 eV, the mean ε₂ of the transitions between bands has a local peak of 24 at 1.9 eV. It is already over 1 at 0.3 eV, the lowest energy that is looked at, so no onset is given. A clear window, in which it stays under 1 just above the plasmon, is looked for only where the plasmon lies under 5 eV.", "The absorption of a small sphere of it in water has no strong, clear peak between 0.5 and 5 eV, but rises to 81 μm² per μm³ by 5 eV. The sphere's plasmon needs ε₁ near −3.5 and a small ε₂.", "The remaining notes are on the crystal's structure and ground state.", "The crystal's relaxation began in space group Pmmn with 8 atoms in the primitive cell, and ended within 0.03 Å of the higher symmetry of space group Fm-3m."]}, "run_times": {"this_property": ["r²SCAN single point with independent-particle optics (4 atoms, 16×16×16 k-mesh, 77 bands, k·p interpolation between the k-points, spin-polarised): 3.6 min on 16 vCPUs (Intel Xeon)."]}}